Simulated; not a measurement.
{"formula": "EuZnH4", "space_group": "Pnma", "property": "electric field gradients and quadrupole couplings", "method": {"name": "r²SCAN", "program": "dft", "known_error": "In our tests on 74 crystals, none a known magnet or with a U, 83 quadrupole couplings lay typically 10% from the measured ones, but small ones can be far off, and in four salts with nearly degenerate d orbitals Fe's Mössbauer splittings were mostly 1.6 to 3 times too large."}, "notes": ["The gradients are for atoms at rest. Vzz is the tensor's principal value of largest size. A coupling is the size of eQVzz/h, for the isotope's tabulated quadrupole moment Q (Stone, IAEA, INDC(NDS)-0833, 2021). A site's number counts its element's sites in the structure's order.", "Spin–orbit coupling is left out, which can move the gradients at and beside Eu. In our tests it moved some heavy elements' by next to nothing, and Bi's in Bi₂Se₃ by over half.", "We haven't compared a gradient at Eu with measurement, so the known error doesn't cover it.", "The gradients are those of the magnetic state, whose order, uneven filling of the orbitals or slight distortion can give a site a gradient or an asymmetry that the structure's symmetry forbids. Where it makes a site's atoms differ, the largest is given. An NQR line leaves out the hyperfine field of that order, which would split it.", "Our tests had no ²H.", "The remaining notes are on the crystal's structure and ground state.", "r²SCAN can make the volume of a compound of divalent Eu 5% too small.", "r²SCAN puts europium's filled 4f states too high, so the real gap may be much wider than r²SCAN's.", "r²SCAN can choose the wrong magnetic order, or give one to a crystal that really has none."], "values": {"sites": {"Eu": {"Vzz_1e21_V_per_m2": 5.89, "asymmetry": 0.41, "isotope": "151Eu", "quadrupole_coupling_size_MHz": 129, "highest_NQR_line_MHz": 37.4}, "Zn": {"Vzz_1e21_V_per_m2": -3.16, "asymmetry": 0.2, "Vzz_axis": "at 25° to the line to its nearest atom, an H", "isotope": "67Zn", "quadrupole_coupling_size_MHz": 9.33, "highest_NQR_line_MHz": 2.78}, "H1": {"Vzz_1e21_V_per_m2": 0.79, "asymmetry": 0.07, "isotope": "2H", "quadrupole_coupling_size_MHz": 0.055, "highest_NQR_line_MHz": 0.042}, "H2": {"Vzz_1e21_V_per_m2": 0.89, "asymmetry": 0.05, "isotope": "2H", "quadrupole_coupling_size_MHz": 0.061, "highest_NQR_line_MHz": 0.047}, "H3": {"Vzz_1e21_V_per_m2": 0.53, "asymmetry": 0.14, "isotope": "2H", "quadrupole_coupling_size_MHz": 0.037, "highest_NQR_line_MHz": 0.029}}}, "structure": {"cell": {"a": 8.299, "b": 4.899, "c": 6.545}, "sites": [["Eu", "4c", 0.1862, 0.25, 0.1524], ["Zn", "4c", 0.0509, 0.25, 0.6816], ["H", "4c", 0.1962, 0.25, 0.5174], ["H", "4c", 0.3604, 0.25, 0.8645], ["H", "8d", 0.0838, 0.5144, 0.8317]], "relaxed_in": "r²SCAN", "starting_structure": "a guess, made by putting other elements into another crystal's structure, and relaxing or resizing it with learned potentials"}, "ground_state": {"method": "r²SCAN", "program": "dft", "energy_above_hull_meV_per_atom": 0, "magnetic_order": "ferromagnetic"}, "run_times": {"this_property": ["r²SCAN single point with electric field gradients (24 atoms, 144 k-points, spin-polarised): 25 s on 16 vCPUs (AMD EPYC)."]}}